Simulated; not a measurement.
{"formula": "KTlSiSe3", "space_group": "C2/m", "property": "refractive index and optical absorption", "method": {"name": "r²SCAN+rVV10 by independent particles, moved to HSE06's gap, without excitons, local fields, phonons or spin–orbit coupling", "program": "dft", "known_error": "In our tests on 54 crystals with direct gaps over 1.2 eV, it missed the refractive index measured below the gap by 3% on average, while Abbe numbers were about a quarter too high, and absorption near the edge was often only half the measured."}, "notes": ["If p, d or f levels of Tl form a band edge, spin–orbit coupling mixes them, which can brighten a weak or forbidden transition, though not one that parity forbids, and can shrink the spread between polarisations.", "The onsets share the error of HSE06's gap. In our tests on 150 semiconductors to which it gave 1 to 4 eV, HSE06 missed the measured gap by 0.3 eV on average, and was up to about 1 eV too narrow in ionic ones.", "Coordinates of k are in the reciprocal axes of the conventional cell.", "The remaining notes are on the crystal's structure and ground state.", "The gap in r²SCAN+rVV10 is typically 20 to 30% too narrow, by our tests."], "caution": "Some of these results are doubtful; see the notes after them.", "structure": {"cell": {"a": 12.955, "b": 6.852, "c": 9.468, "beta": 122.67}, "sites": [["K", "4i", 0.201, 0, 0.8254], ["Tl", "4i", 0.3944, 0, 0.6051], ["Si", "4i", 0.1137, 0, 0.1837], ["Se", "4g", 0, 0.2524, 0], ["Se", "4i", 0.1038, 0, 0.4112], ["Se", "4i", 0.3036, 0, 0.2334]], "relaxed_in": "r²SCAN+rVV10", "starting_structure": "a calculated one, made by putting other elements into a structure from the Materials Project or the Crystallography Open Database and relaxing it with the learned potential PET-OMat"}, "values": {"refractive_index_at_long_wavelengths": 2.41, "electronic_permittivity": 5.8, "refractive_index_at_589_nm": 2.6, "refractive_index_at_589_nm_by_polarisation": {"at 19° from a": 2.51, "along b": 2.54, "at 52° from c": 2.75}, "birefringence_at_long_wavelengths": 0.174, "birefringence_at_589_nm": 0.241, "abbe_number": null, "onset_of_direct_absorption_at_1_per_μm_eV": 2.91, "onset_above_band_gap_eV": 0.5, "onset_of_direct_absorption_at_10_per_μm_eV": 3.15, "direct_absorption_at_589_nm_per_μm": 0, "efficiency_of_an_ideal_solar_cell_0.5_μm_thick_by_direct_absorption_percent": 4.9}, "ground_state": {"method": "r²SCAN+rVV10", "program": "dft", "energy_above_hull_meV_per_atom": 0, "magnetic_order": "none"}, "notes_on_the_results": {"notes": ["Every transition is moved up by 0.39 eV, which makes the least direct gap 2.75 eV, as in HSE06. The band gap in HSE06 is 2.41 eV, and without phonons nothing is absorbed between the two.", "The transition across r²SCAN+rVV10's least direct gap, at the zone-boundary point k = (0, 0, 0.5), is forbidden or nearly so: its Kane energy 2|p|²/m is under 0.01 eV. The first transition at that point whose mean Kane energy is 1 eV or more lies 0.75 eV higher.", "Some polarisation reaches 1 per μm at 2.86 eV, and at 2.96 eV all of them do, a spread of 0.10 eV. The first polarisation lies along b and the last at 21° from a, 90° apart.", "Up to 10 eV, the mean ε₂, smoothed by 0.1 eV, has peaks of 7.4 at 4.6 eV and 7.8 at 7.1 eV.", "The mean index rises by 0.1930 from 656 to 486 nm, for an Abbe number of 8.3, which doesn't count, since the crystal absorbs at or near those wavelengths.", "Sunlight (AM1.5G) offers 7.4 mA/cm² above the band gap of 2.41 eV, of which a film 500 nm thick on a mirror, with no reflection at its front, absorbs 2.6 by direct transitions. With only the radiative loss of a perfect absorber with that gap, a film's efficiency would be 4.9%. With so indirect a gap a real film also absorbs with a phonon's help, as silicon does, and could be far more efficient.", "Spin–orbit coupling, which is left out, narrows the least direct gap by 0.06 eV, and may move the onsets by as much."]}, "run_times": {"this_property": ["HSE06 single point with band energies (12 atoms, 30 k-points, bands at 7 k-points): 69 s on 16 vCPUs (AMD EPYC).", "r²SCAN+rVV10 single point with independent-particle optics (12 atoms, 48 k-points, 137 bands, k·p interpolation between the k-points): 1.7 min on 4 vCPUs (Intel Xeon).", "r²SCAN+rVV10 single point with independent-particle optics (12 atoms, 48 k-points, 1 k-point for the optics, 23 empty bands): 52 s on 4 vCPUs (Intel Xeon).", "Together these used 29 vCPU-minutes."]}}